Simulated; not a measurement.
{"formula": "AcCl3", "space_group": "P6_3/m", "property": "Bader charges", "method": {"name": "r²SCAN+rVV10, with Bader's analysis of the density", "program": "our DFT code", "known_error": "In our tests on over 100 crystals, our DFT code's and VASP's mean charges of an element differed by 0.01 e in the median, and by about 0.3 e at most, in perchlorates, where our DFT code's match a calculation with all the electrons."}, "notes": ["A Bader charge is not an oxidation state: in a salt it's usually smaller, and in an alloy it also counts how the atoms share the space.", "Our own script averages the atoms' charges, and gives any maximum of the density on a bond between two like atoms of a non-metal or metalloid to those atoms.", "The values leave out spin–orbit coupling.", "The remaining notes are on the crystal's structure and ground state.", "The gap of a halide in r²SCAN+rVV10 is typically 25 to 35% too narrow, by our tests."], "caution": "The crystal's structure or ground state is in some doubt; see the notes after the results.", "values": {"mean_charges_e": {"Ac": 2.27, "Cl": -0.76}, "mean_basin_volumes_Å3": {"Ac": 22.7, "Cl": 29.0}}, "structure": {"cell": {"a": 7.615, "c": 4.553}, "sites": [["Ac", "2c", "1/3", "2/3", 0.25], ["Cl", "6h", 0.3861, 0.0867, 0.25]], "relaxed_in": "r²SCAN+rVV10", "starting_structure": "a measured one from the Crystallography Open Database"}, "ground_state": {"method": "r²SCAN+rVV10", "program": "our DFT code", "energy_above_hull_meV_per_atom": 0, "magnetic_order": "none"}, "notes_on_the_results": {"notes": ["The basins leave out 4% of the cell, where the density is under 0.001 electrons per bohr³.", "The remaining notes are on the crystal's structure and ground state.", "Learned potentials relaxed some other structures of this formula and put them higher, and DFT didn't calculate them, so one may still be lower."]}, "run_times": {"this_property": ["Our DFT code, r²SCAN+rVV10 single point with Bader charges (8 atoms, 200 k-points): 19 s on 4 vCPUs (AMD EPYC)."]}}